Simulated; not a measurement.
{"formula": "CsPuCl6", "space_group": "P-31c", "property": "effective masses", "method": {"name": "r²SCAN+rVV10 without spin–orbit coupling or phonons, as the bare bands' conductivity masses, averaged over each edge's carriers at 300 K", "program": "The DFT code and BoltzTraP2 26.3.1"}, "notes": ["A carrier's mass is the harmonic mean over directions.", "The distance to the next band is the least at one k-point, among the states within 0.1 eV of the edge.", "The masses are averaged over magnetic domains.", "The moments are held in their order, which a real crystal may have lost at 300 K. Another order, even of nearly the same energy, can halve or double a heavy mass.", "Values are capped at 50 mₑ. A heavier mass is only rough, and the interpolation's noise can make it far too light.", "In reality an actinide's 5f bands are much changed by spin–orbit coupling and by correlation, which are left out, so the figures for any edge that is made of them are only a rough guide.", "The remaining notes are on the crystal's structure and ground state.", "A partly filled 5f shell has several states in r²SCAN, and a calculation can end in one that is up to 0.1 eV per atom above the lowest, with another gap and another ranking of the magnetic orders.", "r²SCAN puts the filled 5f levels of plutonium too high and the empty ones too low, so the real gap may be much wider than r²SCAN's, as it was by 1.5 to 2 eV in our tests of three dioxides.", "r²SCAN+rVV10 can choose the wrong magnetic order, or give one to a crystal that really has none."], "caution": "Some of these results are doubtful; see the notes after them.", "structure": {"cell": {"a": 6.956, "c": 12.72}, "sites": [["Cs", "2c", "1/3", "2/3", 0.25], ["Pu", "2b", 0, 0, 0], ["Cl", "12i", 0.1148, 0.3352, 0.6132]], "relaxed_in": "r²SCAN+rVV10", "starting_structure": "a calculated one from the Alexandria database"}, "values": {"electron_mass_mₑ": "over 50", "electron_masses_by_direction_mₑ": {"in the ab plane": "over 50", "along c": "over 50"}, "electron_density_of_states_mass_mₑ": 27, "effective_density_of_conduction_states_at_300_K_per_cm3": 3.6e+21, "distance_to_the_next_conduction_band_of_its_spin_eV": 0.0, "hole_mass_mₑ": 13, "hole_masses_by_direction_mₑ": {"in the ab plane": 22, "along c": 7.4}, "hole_density_of_states_mass_mₑ": 14, "effective_density_of_valence_states_at_300_K_per_cm3": 1.3e+21, "distance_to_the_next_valence_band_of_its_spin_eV": 0.0}, "ground_state": {"method": "r²SCAN+rVV10", "program": "dft", "energy_above_hull_meV_per_atom": 64, "magnetic_order": "antiferromagnetic"}, "notes_on_the_results": {"notes": ["Electrons: 25000 mₑ in the ab plane and 91000 along c, with a harmonic mean of 33000. Their density-of-states mass, with all bands and valleys, is 27.3 mₑ. Two bands of one spin meet at the edge, to within 5 meV.", "HSE06 puts a band edge in another valley, so the masses may differ from these.", "The gap of these bands, 1.22 eV, is well under HSE06's, 2.24, so their edges may be other states than the real ones, or have other shapes.", "The magnetic cell is twice as large as the crystal's primitive cell. That folds the bands, so the next band can be the same one, brought from another wavevector.", "The remaining notes are on the crystal's structure and ground state.", "The ground state's moments on plutonium are the spins alone, without the orbital moments that spin–orbit coupling brings. The real moments on plutonium, and their order, may be quite different, or they may vanish."], "on_the_method": {"known_error": "We have no test on magnets or on bands as narrow as its electrons' and holes', whose masses depend strongly on the functional, and whose real carriers often hop as small polarons."}}, "run_times": {"this_property": ["r²SCAN+rVV10 single point with band energies, 8 runs (32 atoms, 45 k-points, spin-polarised): from 3.2 min (bands at 1 k-point) to 7.0 min (bands at 160 k-points) on 16 vCPUs (AMD EPYC), summing to 43 min.", "BoltzTraP2, band interpolation and Boltzmann transport (32 atoms, 48 bands, 187 irreducible k-points): 8 s on 4 vCPUs (AMD EPYC).", "Together these used 11 vCPU-hours."]}}